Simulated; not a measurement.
{"formula": "CoV2Se4", "space_group": "C2/m", "property": "relaxed structure and formation energy", "method": {"name": "r²SCAN", "program": "dft", "known_error": "On compounds other than oxides and halides in our tests, it missed measured formation enthalpies by 0.06 eV per atom and volumes by 1.6% on average. Its competing phases and elements may have used any of our builds. Put on one zero, their energies agreed within 0.13 meV per atom in nine of ten, but about one magnetic run in fifty ended in another state."}, "notes": ["A learned potential took the relaxation's first steps, and DFT finished it. No distortion of lower symmetry was looked for, except any that an order of spins or orbitals brings, so the crystal may be unstable against one.", "The hull is built from a list of measured and predicted phases of these elements, in the same method. Most of those were relaxed by a learned potential and then loosely by DFT, which in a few left the potential's cell as it was.", "In our tests the cohesive energies of 22 transition metals missed by 0.4 eV per atom on average, and a compound carries its elements' errors in proportion.", "A label such as Se1 counts that element's sites, in the structure's order.", "Our list of phases has no other structure of this formula, so none was compared.", "Its gap is called direct or indirect in the zone of the magnetic cell, which is twice as large as the crystal's primitive cell and folds its bands.", "r²SCAN's large moments can open a gap in a chalcogenide or pnictide of Fe, Co or Ni that is really a metal, as FeSe is, though a real gap may also be over twice as wide.", "r²SCAN can choose the wrong magnetic order, or give one to a crystal that really has none."], "caution": "Some of these results are doubtful; see the notes after them.", "structure": {"cell": {"a": 13.133, "b": 3.644, "c": 6.221, "beta": 117.33}, "sites": [["Co", "2a", 0, 0, 0], ["V", "4i", 0.2549, 0, 0.2926], ["Se", "4i", 0.115, 0, 0.4517], ["Se", "4i", 0.3645, 0, 0.0247]], "relaxed_in": "r²SCAN", "before_relaxation": {"source": "a calculated one from the Materials Project", "space_group": "C2/m", "cell": {"a": 12.784, "b": 3.395, "c": 6.148, "beta": 116.76}, "sites": [["Co", "2a", 0, 0, 0], ["V", "4i", 0.2562, 0, 0.3146], ["Se", "4i", 0.1027, 0, 0.4426], ["Se", "4i", 0.3645, 0, 0.0243]]}}, "values": {"formation_energy_eV_per_atom": -0.792, "energy_above_hull_meV_per_atom": 19, "cohesive_energy_eV_per_atom": 4.25, "band_gap_eV": 0.12, "gap_is_direct": true, "least_direct_gap_eV": 0.12, "density_g_per_cm3": 5.99, "volume_Å3_per_atom": 18.89, "magnetic_order": "antiferromagnetic", "kind_of_order_is_decided_in_this_method": false, "net_moment_μB_per_formula_unit": 0.0, "dimensions_of_bonding": 3, "is_polar": false, "nearest_neighbours_Å": {"V–Se": 2.46, "Co–Se": 2.51}, "neighbours": {"Co": "6 Se (2 at 2.51 and 4 at 2.60 Å) and 2 V at 2.99 Å [CoSe₆ octahedron]", "V": "6 Se at 2.46 to 2.66 Å, 1 Co at 2.99 Å and 2 V at 3.21 Å [VSe₆ octahedron, angles 81 to 99°]", "Se1": "3 V (1 at 2.46 and 2 at 2.51 Å) and 1 Co at 2.51 Å", "Se2": "2 Co at 2.60 Å and 3 V (2 at 2.61 and 1 at 2.66 Å)"}, "shortest_distances_of_other_pairs_Å": {"Co–Co": 3.64}, "lowest_mixture_of_other_formulas": [{"formula": "V3Se4", "space_group": "C2/m", "share_of_atoms": 0.667, "formation_energy_eV_per_atom": -1.047, "structure_is_from": "the Materials Project"}, {"formula": "Co3Se4", "space_group": "Fd-3m", "share_of_atoms": 0.333, "formation_energy_eV_per_atom": -0.339, "structure_is_from": "the Materials Project"}], "energy_above_that_mixture_meV_per_atom": 19}, "notes_on_the_results": {"notes": ["Through its 6 Se, Co shares faces with 2 V, edges with 2 Co, and corners with 12 V. Through its 6 Se, V shares a face with 1 Co, edges with 6 V, and corners with 6 Co.", "The formation energy is relative to ferromagnetic fcc Co (lower in r²SCAN than its usual form), bcc V and trigonal Se.", "The relaxed crystal is itself among the listed phases, one from the Materials Project, and the Materials Project or the COD lists a sample in its space group.", "The magnetic order is undecided, since the lowest states are too close to rank with confidence."]}, "run_times": {"relaxation_and_ground_state": ["r²SCAN single point, 6 runs (7 atoms): from 8 s (80 k-points, spin-polarised) to 52 s (288 k-points, spin-polarised, light settings) on 4 vCPUs (AMD EPYC), summing to 2.2 min.", "r²SCAN single point, 45 runs (spin-polarised): from 8 s (7 atoms, 432 k-points, light settings) to 54 s (14 atoms, 192 k-points, light settings) on 16 vCPUs, summing to 11 min.", "r²SCAN relaxation, 9 runs (spin-polarised): from 12 s (7 atoms, 288 k-points, 3 steps) to 44 s (14 atoms, 150 k-points, 6 steps) on 16 vCPUs (AMD EPYC), summing to 4.2 min.", "r²SCAN single point with band energies, 3 runs (14 atoms, 384 k-points, spin-polarised): from 33 s (bands at 26 k-points) to 52 s (bands at 157 k-points) on 16 vCPUs (AMD EPYC), summing to 2.0 min.", "Together these used 4.9 vCPU-hours."]}}